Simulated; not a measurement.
{"formula": "PrFe4B4", "space_group": "P4_2/n", "property": "plasma frequency and Fermi velocity", "method": {"name": "r²SCAN", "program": "Our DFT code and BoltzTraP2 26.3.1", "known_error": "In our tests on 28 metals, its plasma frequencies missed the measured ones by 13% in the median and were mostly too high, most of all in the magnets Fe and FeSn, at 1.7 and 2.6 times the measured."}, "notes": ["BoltzTraP2 interpolated the bands from 1566 irreducible k-points. The sums over the Fermi surface are at 300 K, without spin–orbit coupling. The plasma frequency is Drude's, unscreened. All electrons are taken to have one mean free path λ, which isn't calculated. Correlations that make electrons heavier are left out.", "These are the figures of the magnetic order that is given, and can change much with that order.", "The remaining notes are on the crystal's structure and ground state.", "Pr is calculated as trivalent, with its 4f electrons held in the core, so their moment and levels are left out. Its PAW file is pslibrary's, regenerated with an added f projector that was set by agreement with VASP.", "r²SCAN puts the magnetic metals Cr, Fe and Co too low in energy beside many of their compounds, so one that has been made can seem unstable, most of all where that element is among its competing phases.", "r²SCAN can give a metal moments that are too large, or that the real one lacks, and can choose the wrong order."], "values": {"plasma_frequency_eV": 1.14, "rms_fermi_velocity_1e5_m_per_s": 1.19, "resistivity_times_mean_free_path_1e-16_ohm_m2": 48.4, "lowest_plasma_frequency_eV": 1.08, "highest_plasma_frequency_eV": 1.25, "resistivity_times_mean_free_path_along_best_axis_1e-16_ohm_m2": 44.3, "resistivity_times_mean_free_path_along_worst_axis_1e-16_ohm_m2": 50.8}, "structure": {"origin_choice": 2, "cell": {"a": 7.146, "c": 3.865}, "sites": [["Pr", "2a", 0.25, 0.25, 0.25], ["Fe", "8g", 0.1153, 0.6338, 0.1356], ["B", "8g", 0.0504, 0.9174, 0.1393]], "relaxed_in": "r²SCAN", "starting_structure": "a calculated one from the Materials Project"}, "ground_state": {"method": "r²SCAN", "program": "our DFT code", "energy_above_hull_meV_per_atom": 53, "magnetic_order_without_4f_moments": "antiferromagnetic"}, "notes_on_the_results": {"notes": ["The plasma frequency is 1.08 eV in the ab plane and 1.25 along c, with a root mean square of 1.14. On their own k-mesh, these sums have 0.39 states per eV and atom at the Fermi level.", "The resistivity times λ is 50.8 × 10⁻¹⁶ Ω m² in the ab plane and 44.3 along c, with a harmonic mean of 48.4."]}, "run_times": {"this_property": ["Our DFT code, r²SCAN single point with band energies, 20 runs (36 atoms, 256 k-points, spin-polarised): from 55 s (bands at 32 k-points) to 3.1 min (bands at 261 k-points) on 16 vCPUs (AMD EPYC), summing to 41 min.", "BoltzTraP2, band interpolation and Boltzmann transport, 5 runs (36 atoms, 22 bands): from 5 s (32 irreducible k-points) to 22 s (1,566 irreducible k-points) on 4 vCPUs (AMD EPYC), summing to 45 s.", "Together these used 11 vCPU-hours."]}}